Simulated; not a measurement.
{"formula": "BeSiN2", "space_group": "Pna2_1", "property": "point defect", "of": {"defect": "interstitial H"}, "method": {"name": "DD-RSH-CAM supercell at one k-point, with the atoms held where r²SCAN left them after a search in PBEsol, and corrected for its size", "program": "VASP 6.6.1, with our DFT code for the band gap and the permittivities, and pydefect 0.10.1 for the correction", "known_error": "Hydrogen's levels were 0.13 eV from measured ones on average in eight semiconductors, though in wide gaps it came out deep where a shallow state is also seen."}, "notes": ["Charges from +1 to −1 were calculated, in a supercell of 128 atoms whose images lie 11.0 Å apart. There, at one mean-value k-point, away from Γ, VASP relaxed twelve defect structures with PBEsol, and then, with r²SCAN, the best at each charge that the defect held. A relaxation stops, often at its first step in the second functional, once it is predicted to gain under 4 meV more in the first or 8 meV in the second, and that gain is counted. One that runs out of steps may have up to 50 meV left. The size correction (after Kumagai and Oba) uses a static permittivity of 8.0 to 9.1 by axis.", "Only its likeliest places were calculated, so a lower one may have been missed. Only the nearest neighbours are listed, so longer bonds may be left out.", "The remaining notes are on the crystal's structure and ground state.", "The gap in r²SCAN is typically 20 to 30% too narrow, by our tests."], "values": {"host_band_gap_eV": 7.51, "stable_charges": [1, -1], "transition_levels": [{"charges": "+1/-1", "above_valence_band_eV": 4.59, "below_conduction_band_eV": 2.92}]}, "structure": {"cell": {"a": 4.971, "b": 5.741, "c": 4.673}, "sites": [["Be", "4a", 0.083, 0.1253, 0], ["Si", "4a", 0.0851, 0.6251, -0.0003], ["N", "4a", 0.0847, 0.1281, 0.3795], ["N", "4a", 0.0791, 0.6221, 0.374]], "relaxed_in": "r²SCAN", "starting_structure": "a measured one from the Crystallography Open Database"}, "ground_state": {"method": "r²SCAN", "program": "our DFT code", "energy_above_hull_meV_per_atom": 0, "magnetic_order": "none"}, "notes_on_the_results": {"notes": ["VASP then ran DD-RSH-CAM on three of the defect's structures and on the perfect cell, with the atoms held. Those are the states that were stable in r²SCAN or might become so, and the hybrid hasn't tested any other charge. The valence-band top is the perfect cell's highest level, moved by r²SCAN's step from its k-point to the true top, and the gap of 7.5 eV is DD-RSH-CAM's by our DFT code. DD-RSH-CAM's share of exact exchange falls from 100% at short range to 23% at long range, which is the inverse of the crystal's electronic permittivity, and is half way between at 0.3 Å.", "As the Fermi level rises through the gap, the defect's charge goes from +1 to −1. (+1/−1) lies 4.59 eV above the valence-band top and 2.92 eV below the conduction-band bottom. It takes more than one electron at once (negative U), and there the charge 0 lies 1.23 eV higher.", "Counting from the valence-band top, the study from r²SCAN's energies, in HSE06's gap of 6.5 eV, has (+1/−1) at 3.97 eV. That puts (+1/−1) 2.53 eV below HSE06's conduction-band bottom.", "At a charge of +1, it has 1 N at 1.02 Å, and one Be atom has moved 0.8 Å away from it. At a charge of −1, it has 2 Si at 1.57 to 1.60 Å and 1 Be at 1.72 Å."]}, "run_times": {"this_property": ["Our DFT code, r²SCAN DFPT permittivity and Born charges with their ground state (16 atoms, 72 k-points, further k-points of its own for the field's response): 8 s on 16 vCPUs (AMD EPYC).", "Our DFT code, RPA@r²SCAN dielectric matrix at one q-point with its ground state (16 atoms, 4 k-points, 1,197 empty bands, 150 eV screening cutoff): 17 s on 16 vCPUs (AMD EPYC).", "Our DFT code, DD-RSH-CAM single point (16 atoms, 54 k-points): 20 s on 16 vCPUs (AMD EPYC).", "Our DFT code, DD-RSH-CAM's screened stand-in single point with band energies (16 atoms, 54 k-points, bands at 3 k-points): 33 s on 16 vCPUs (AMD EPYC).", "Our DFT code, r²SCAN single point (16 atoms, 72 k-points): 4 s on 4 vCPUs (AMD EPYC).", "Our DFT code, HSE06 single point with band energies (16 atoms, 54 k-points, bands at 3 k-points): 18 s on 16 vCPUs (AMD EPYC).", "Our DFT code, r²SCAN single point with band energies (16 atoms, 180 k-points, bands at 4 k-points): 16 s on 4 vCPUs (AMD EPYC).", "Our DFT code, r²SCAN DFPT Γ-point phonons, permittivity and Born charges with their ground state (16 atoms, 72 k-points, further k-points of its own for the field's response): 11 s on 16 vCPUs (AMD EPYC).", "pydefect, finite-size charge corrections, 14 runs: 2 to 3 s each on 4 vCPUs (Intel Xeon), summing to 29 s.", "Its runs, timed or not, include those on the perfect crystal, and the semilocal search for the defect's structures."]}}